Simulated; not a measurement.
{"formula": "GaAl3N4", "space_group": "P-43m", "property": "point defect", "of": {"defect": "Si on Ga's site"}, "method": {"name": "HSE06 supercell at one k-point, with the atoms held where r²SCAN left them after a search in PBEsol, and corrected for its size", "program": "VASP 6.6.1, with our DFT code for the band gap and the permittivities, and pydefect 0.10.1 for the correction", "known_error": "Twenty donors' levels were 0.13 eV from measured ones on average, but the eight deeper than 0.1 eV were 0.3 off and the worst 1.2."}, "notes": ["Charges from +1 to −1 were calculated, in a supercell of 72 atoms whose images lie 9.8 Å apart. There, at one mean-value k-point, away from Γ, VASP relaxed eight defect structures with PBEsol, and then, with r²SCAN, the best at each charge that the defect held. A relaxation stops, often at its first step in the second functional, once it is predicted to gain under 4 meV more in the first or 8 meV in the second, and that gain is counted. One that runs out of steps may have up to 50 meV left. The size correction (after Kumagai and Oba) uses a static permittivity of 8.4.", "Only the nearest neighbours are listed, so longer bonds may be left out.", "The remaining notes are on the crystal's structure and ground state.", "The gap in r²SCAN is typically 20 to 30% too narrow, by our tests."], "caution": "Some of these results are doubtful; see the notes after them.", "values": {"host_band_gap_eV": 4.63, "stable_charges": [1, 0], "transition_levels": [{"charges": "+1/0", "above_valence_band_eV": 4.53, "below_conduction_band_eV": 0.1, "kind": "shallow donor"}]}, "structure": {"cell": {"a": 4.401}, "sites": [["Ga", "1a", 0, 0, 0], ["Al", "3c", 0, 0.5, 0.5], ["N", "4e", 0.2555, 0.2555, 0.2555]], "relaxed_in": "r²SCAN", "starting_structure": "a calculated one from the Open Quantum Materials Database"}, "ground_state": {"method": "r²SCAN", "program": "our DFT code", "energy_above_hull_meV_per_atom": 20, "magnetic_order": "none"}, "notes_on_the_results": {"notes": ["VASP then ran HSE06 on two of the defect's structures and on the perfect cell, with the atoms held. Those are the states that were stable in r²SCAN or might become so, and the hybrid hasn't tested any other charge. The valence-band top is the perfect cell's highest level, moved by r²SCAN's step from its k-point to the true top, and the gap of 4.6 eV is HSE06's by our DFT code.", "As the Fermi level rises through the gap, the defect's charge goes from +1 to 0. (+1/0) is shallow: no deeper state of its electron was found, and a hydrogen-like model with a calculated band mass of 0.54 free-electron masses binds it by roughly 0.1 eV. No negative state was found to be stable in the gap.", "Counting from the valence-band top, the study from r²SCAN's energies, in the same gap, has (+1/0) shallow, about 0.1 eV from the conduction-band bottom by a hydrogen-like model.", "At a charge of +1, it has 4 N at 1.78 Å, where Ga had 4 N at 1.95 Å.", "In HSE06 some of the charge is in a band at a charge of 0, so that state is left out.", "At a charge of −1 the extra electrons spread widely from each of the search's usual starting structures that settled in PBEsol, whose conduction band lies too low. So three distorted starting structures were relaxed again at a k-point where that band lies 0.77 eV higher. The lowest structure that kept those electrons localised was relaxed in r²SCAN at the usual k-point, and kept them there too.", "These further numbers aren't settled. A state at a charge of 0 isn't counted, since some of the charge is in a band. If it is counted, then by HSE06's own states, at +1 and 0, (+1/0) lies 0.13 eV inside the conduction band. The energy of so spread an electron depends on the cell. At its one k-point, the perfect crystal's lowest empty level lies 0.71 eV above the conduction-band bottom, and the electron gains up to 0.17 eV by exchange with itself.", "A shallow level's depth isn't the hybrid's own, since the model takes its mass and permittivity from the study in r²SCAN. HSE06 often makes so wide a gap too narrow, by a few tenths of an eV or, in the widest, by over 2 eV, so levels may lie further from one edge or both than is given, and one just inside the true gap may be missed.", "The remaining notes are on the crystal's structure and ground state.", "Another structure of this formula, one from Alexandria in space group Pmn2_1, lies 18 meV per atom below the crystal."]}, "run_times": {"this_property": ["Our DFT code, r²SCAN single point (8 atoms, 5×5×5 k-mesh): 5 s on 4 vCPUs (AMD EPYC).", "Our DFT code, HSE06 single point with band energies (8 atoms, 54 k-points, bands at 1 k-point): 8 s on 16 vCPUs (AMD EPYC).", "Our DFT code, r²SCAN single point with band energies (8 atoms, 256 k-points, bands at 4 k-points): 6 s on 4 vCPUs (AMD EPYC).", "Our DFT code, r²SCAN DFPT Γ-point phonons, permittivity and Born charges with their ground state (8 atoms, 5×5×5 k-mesh, further k-points of its own for the field's response): 20 s on 4 vCPUs (AMD EPYC).", "pydefect, finite-size charge corrections, 9 runs: 2 to 4 s each on 4 vCPUs, summing to 25 s.", "Its runs, timed or not, include those on the perfect crystal, and the semilocal search for the defect's structures."]}}